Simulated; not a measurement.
{"formula": "Fe2InSnO6", "space_group": "P1", "property": "magnetocrystalline anisotropy and orbital moments", "method": {"name": "r²SCAN with spin–orbit coupling, by second variation with a local stand-in for r²SCAN's exchange–correlation kernel in the spins' response", "program": "dft", "known_error": "On insulators with first-row d³ or high-spin d⁵ ions in our tests, it missed the measured anisotropy by up to 0.35 meV per magnetic atom."}, "notes": ["The finest k-mesh has 2,744 points, with 74 empty bands and a smearing of 0.1 eV.", "The remaining notes are on the crystal's structure and ground state.", "In our tests on oxides, the gap in r²SCAN with a U missed measured ones by 0.5 eV on average, and was about as often too wide as too narrow.", "r²SCAN+U can choose the wrong magnetic order, or give one to a crystal that really has none.", "With a U, an order of the d orbitals can distort a crystal far more than it really does."], "caution": "Some of these results are doubtful; see the notes after them.", "values": {"anisotropy_constant_MJ_per_m3": null}, "structure": {"cell": {"a": 5.291, "b": 5.331, "c": 5.586, "alpha": 90.84, "beta": 117.63, "gamma": 119.67}, "sites": [["Fe", "1a", 0, 0, 0], ["Fe", "1a", 0.0014, 0.5036, 0.4954], ["In", "1a", 0.4243, 0.712, 0.1377], ["Sn", "1a", 0.4175, 0.2081, 0.626], ["O", "1a", 0.202, 0.3926, 0.3199], ["O", "1a", 0.205, 0.2849, 0.8199], ["O", "1a", 0.4964, 0.1129, 0.3108], ["O", "1a", 0.5332, 0.9223, 0.8168], ["O", "1a", 0.8987, 0.6107, 0.8103], ["O", "1a", 0.9258, 0.8167, 0.3143]], "relaxed_in": "r²SCAN+U (U = 2.5 eV on Fe)", "starting_structure": "a calculated one from the Alexandria database"}, "ground_state": {"method": "r²SCAN+U", "program": "dft", "energy_above_hull_meV_per_atom": 39, "magnetic_order": "ferrimagnetic"}, "notes_on_the_results": {"notes": ["None of the figures below is given as a value, since r²SCAN loses the gap that the crystal has in its ground state.", "Spin–orbit coupling is added to the collinear state by second variation. In r²SCAN the spin moments within atomic spheres are Fe1 3.73, Fe2 −3.47, O2 0.07, O4 0.06, O5 0.05 μB. This calculation leaves out the U, so its moments and gap differ from the ground state's.", "The easiest direction comes out as [−0.73 1 0.06]. Spins along [0.95 1 −0.44] cost 0.178 meV per magnetic atom more, and along [0.97 0.59 1], the hardest, 0.314. The barrier between the first two is K = 0.50 MJ/m³, to within about 0.02 from the k-points and their smearing.", "Orbital moments within atomic spheres, in second variation, with the spins along [−0.73 1 0.06] and then along [0.95 1 −0.44], and positive where parallel to the atom's spin: Fe1 0.032 and 0.026; Fe2 0.054 and 0.043 μB.", "In the calculated order, spins are opposed in all of the Fe1–Fe2 pairs at 3.82 Å and in all at 3.86 Å. An element's sites are numbered as they come in the structure. The real crystal's pattern can be another.", "The remaining notes are on the crystal's structure and ground state.", "The crystal's relaxation began in space group R3 with 10 atoms in the primitive cell, and didn't keep that symmetry.", "The lowest calculated mixture of competing phases rests on the fitted energy of Fe, with which that metal's compounds are usually off by 0.1 eV for each of its atoms, and seldom by over 0.3. Alloys and other metal-rich compounds of Fe are left out in r²SCAN+U, and one of them might lower the mixture."]}, "run_times": {"this_property": ["r²SCAN single point with force-theorem magnetic anisotropy, 3 runs (10 atoms, spin-polarised): from 50 s (5×5×5 k-mesh) to 7.0 min (7×7×7 k-mesh, 14×14×14 k-mesh for the non-self-consistent bands) on 16 vCPUs (AMD EPYC), summing to 9.6 min.", "pymatgen, Ewald sums of magnetic dipoles: 1 s on 4 vCPUs (AMD EPYC).", "Together these used 2.6 vCPU-hours."]}}